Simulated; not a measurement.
{"formula": "Rh2FeGa", "space_group": "P4/mmm", "property": "plasma frequency and Fermi velocity", "method": {"name": "r²SCAN", "program": "The DFT code and BoltzTraP2 26.3.1", "known_error": "In our tests on 28 metals, its plasma frequencies missed the measured ones by 13% in the median and were mostly too high, most of all in the magnets Fe and FeSn, at 1.7 and 2.6 times the measured."}, "notes": ["BoltzTraP2 interpolated the bands from 450 irreducible k-points. The sums over the Fermi surface are at 300 K, without spin–orbit coupling. The plasma frequency is Drude's, unscreened. All electrons are taken to have one mean free path λ, which isn't calculated. Correlations that make electrons heavier are left out.", "These are the figures of the magnetic order that is given, and can change much with that order.", "The remaining notes are on the crystal's structure and ground state.", "r²SCAN puts the magnetic metals Cr, Fe and Co too low in energy beside many of their compounds, so one that has been made can seem unstable, most of all where that element is among its competing phases.", "r²SCAN can give a metal moments that are too large, or that the real one lacks, and can choose the wrong order."], "values": {"plasma_frequency_eV": 2.6, "rms_fermi_velocity_1e5_m_per_s": 3.36, "resistivity_times_mean_free_path_1e-16_ohm_m2": 27.4, "lowest_plasma_frequency_eV": 2.28, "highest_plasma_frequency_eV": 2.74, "resistivity_times_mean_free_path_along_best_axis_1e-16_ohm_m2": 25.7, "resistivity_times_mean_free_path_along_worst_axis_1e-16_ohm_m2": 31.4}, "structure": {"cell": {"a": 4.228, "c": 2.988}, "sites": [["Rh", "2e", 0, 0.5, 0.5], ["Fe", "1a", 0, 0, 0], ["Ga", "1c", 0.5, 0.5, 0]], "relaxed_in": "r²SCAN", "starting_structure": "a calculated one from the Open Quantum Materials Database"}, "ground_state": {"method": "r²SCAN", "program": "dft", "energy_above_hull_meV_per_atom": 21, "magnetic_order": "antiferromagnetic"}, "notes_on_the_results": {"notes": ["The plasma frequency is 2.74 eV in the ab plane and 2.28 along c, with a root mean square of 2.60. On their own k-mesh, these sums have 0.30 states per eV and atom at the Fermi level.", "The resistivity times λ is 25.7 × 10⁻¹⁶ Ω m² in the ab plane and 31.4 along c, with a harmonic mean of 27.4.", "The remaining notes are on the crystal's structure and ground state.", "The crystal lies 21 meV per atom above another structure of this formula, one from the Materials Project in space group Fm-3m."]}, "run_times": {"this_property": ["r²SCAN single point with band energies, 5 runs (8 atoms, 810 k-points, spin-polarised): from 10 s (bands at 75 k-points) to 25 s (bands at 320 k-points) on 16 vCPUs (AMD EPYC), summing to 84 s.", "BoltzTraP2, band interpolation and Boltzmann transport, 3 runs (8 atoms, 14 bands): from 8 s (189 irreducible k-points) to 9 s (75 irreducible k-points) on 4 vCPUs (Intel Xeon), summing to 25 s.", "Together these used 24 vCPU-minutes."]}}